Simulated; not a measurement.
{"material": "Ba(110) on Al-ended LiAlO₂(101) (γ-LiAlO₂ structure)", "family": "metal films on oxides and halides", "design": {"metal": "Ba(110)", "substrate": "LiAlO2(101):Al"}, "interface": "Ba(110) on Al-ended LiAlO₂(101) (γ-LiAlO₂ structure)", "metal_structure": "bcc", "model": "A clean film on a clean face, at 0 K. It is strained to a common cell with at least six of its atoms to a layer, and never to a smaller one or a multiple of that, even where the two lattices match, so it usually meets the face at many different sites. The work of adhesion is the work to part them, or twice the metal's surface energy if that is less. The contact angle follows from it by the Young–Dupré equation.", "method": "r²SCAN+rVV10 with PAW at 450 eV, in the DFT code. The learned potential PET-MAD searched for the face's reconstruction and the film's placing, and DFT relaxed the lowest that it found, with the ceramic's lower half held and the film's outer layers rigid. There is no dipole correction. Each material's crystal and surface energy, and an insulator's band edges, were calculated once beforehand, and aren't among this design's timed runs.", "check_against_measurements": {"summary": "The work of adhesion was compared with published wetting, mostly read at second hand (Harding 1970, Ogino 1973, Li 1992, Gladkikh 2015, and others). Nearly all is of liquid drops, whose works were divided by 0.78, the median ratio of the liquids' measured tensions to the calculated surface energies. On 46 pairs, changes were 0.73 J/m² off, against 0.84 for predicting none, but changes of substrate alone were no better than predicting none, and Fe, Co and Ni on silica came out about 1 J/m² too low. So the least change is supported only for a change of metal. A single contact angle, fitted to all pairs, does better, at 0.60. Pairs that reacted in the laboratory were left out, though some are allowed here, such as Ti on MgO. The angle was not scored, and the height and the barrier are unchecked. Three pairs that were found later, on Y₂O₃ and BaTiO₃, were missed by 0.4 to 0.6 J/m², and leave those figures nearly as they are. Only 16 of the listed crystals were compared, so the rest are unchecked, as are films of Sb, Bi and compounds.", "properties": {"work of adhesion": {"bar": "missed, with an error in a change of 0.73 J/m² where at most 0.45 was allowed, and 73% of signs right where 80% were needed", "least_change_taken_as_resolved": "0.8 J/m²"}}, "failed": {"a work of adhesion's change between two substrates": "an error in a change of 0.68 J/m², against a bar of 0.45 and 0.60 for predicting no change"}}, "warnings": ["This face's ending names its highest atoms, or an ionic crystal's highest cation, which needn't make up its whole outer plane."], "caution": "Some of these results are doubtful; see the notes after them.", "work_of_adhesion_J_per_m2": 0.8, "work_to_part_J_per_m2": 1.78, "work_to_part_before_sides_relax_J_per_m2": 2.94, "work_to_part_by_PET_MAD_J_per_m2": 1.55, "given_back_as_sides_relax_J_per_m2": {"film": 0.24, "ceramic": 0.91}, "contact_angle_degrees": 0, "metal_surface_energy_J_per_m2": 0.4, "ceramic_surface_energy_mean_of_both_faces_J_per_m2": 1.73, "first_layer_above_highest_ceramic_atom_angstrom": 1.38, "first_layer_to_nearest_ceramic_atom": {"Ba–O": {"least_angstrom": 2.44, "mean_angstrom": 2.59, "film_atoms": 7, "film_atoms_near_the_least": 7, "near_means_within_angstrom": 0.35}, "Ba–Al": {"least_angstrom": 3.16, "mean_angstrom": 3.3, "film_atoms": 7, "film_atoms_near_the_least": 7, "near_means_within_angstrom": 0.35}, "Ba–Li": {"least_angstrom": 3.89, "mean_angstrom": 4.14, "film_atoms": 7, "film_atoms_near_the_least": 6, "near_means_within_angstrom": 0.35}}, "in_the_top_angstrom_of_a_cell_of_the_bare_face": "3 O and 1 Al", "area_angstrom2": 124.7, "film_principal_strains": [0.0609, -0.0538], "angle_as_laid_between_film_shortest_in_plane_bond_and_face_shortest_repeat_degrees": 49.7, "k_mesh": [5, 1, 1], "electron_barrier_with_HSE06_edges_eV": 2.36, "ceramic_HSE06_gap_on_its_mesh_eV": 6.59, "barrier_range_over_the_middle_atoms_eV": 0.31, "barrier_definition": "The bulk's HSE06 conduction edge, lined up on the electrostatic potential at the slab's middle atoms, less the slab's r²SCAN+rVV10 Fermi level. The range is the span of those atoms' line-ups. That span is between single sites of a thin, relaxed slab, and isn't the mean's error. In 173 test designs the innermost atoms alone moved the mean by at most about 0.25 eV.", "bulk_HSE06_and_r2SCAN_edges_seconds_on_16_CPUs": 29, "crystals": ["LiAlO₂ is indexed in P41212, with a = 5.143 Å, c = 6.233 Å, as DFT relaxed it. It started from the Crystallography Open Database's entry 4002659, which PET-MAD relaxed first."], "structure_relaxed_by_PET_MAD": {"cell_angstrom": [[0.0, -5.143, 0.0], [24.242, 0.0, 0.0], [0.0, 0.0, 35.16]], "elements": ["O", "O", "O", "Al", "Al", "Al", "O", "O", "O", "O", "O", "O", "Al", "Al", "Al", "Al", "Al", "Al", "O", "O", "O", "O", "O", "O", "Al", "Al", "Al", "O", "O", "O", "Li", "Li", "Li", "O", "O", "O", "Li", "Li", "Li", "Li", "Li", "Li", "O", "O", "O", "Li", "Li", "Li", "O", "O", "O", "Al", "Al", "Al", "O", "O", "O", "O", "O", "O", "Al", "Al", "Al", "Al", "Al", "Al", "O", "O", "O", "O", "O", "O", "Al", "Al", "Al", "O", "O", "O", "Li", "Li", "Li", "O", "O", "O", "Li", "Li", "Li", "Li", "Li", "Li", "O", "O", "O", "Li", "Li", "Li", "O", "O", "O", "Al", "Al", "Al", "O", "O", "O", "O", "O", "O", "Al", "Al", "Al", "Al", "Al", "Al", "O", "O", "O", "O", "O", "O", "Al", "Al", "Al", "O", "O", "O", "Li", "Li", "Li", "O", "O", "O", "Li", "Li", "Li", "Li", "Li", "Li", "O", "O", "O", "Li", "Li", "Li", "Ba", "Ba", "Ba", "Ba", "Ba", "Ba", "Ba", "Ba", "Ba", "Ba", "Ba", "Ba", "Ba", "Ba", "Ba", "Ba", "Ba", "Ba", "Ba", "Ba", "Ba", "Ba", "Ba", "Ba", "Ba", "Ba", "Ba", "Ba"], "positions_angstrom": [[19.268, -1.314, 17.327], [3.093, -1.39, 17.288], [11.211, -1.375, 17.338], [17.57, -0.914, 16.947], [1.345, -1.003, 17.122], [9.557, -0.922, 16.935], [17.58, -4.332, 16.684], [1.338, -4.353, 16.892], [9.591, -4.339, 16.682], [21.855, -0.787, 16.432], [5.746, -0.805, 16.502], [13.874, -0.844, 16.517], [22.092, -4.162, 16.429], [6.077, -4.198, 16.374], [14.074, -4.217, 16.443], [20.382, -1.624, 15.96], [4.27, -1.636, 15.977], [12.381, -1.662, 16.026], [20.596, -3.364, 15.982], [4.552, -3.39, 15.923], [12.567, -3.417, 16.025], [16.89, -1.734, 15.571], [0.732, -1.757, 15.66], [8.81, -1.752, 15.594], [16.862, -3.482, 15.343], [0.717, -3.513, 15.444], [8.847, -3.498, 15.347], [23.315, -4.041, 15.154], [7.228, -4.104, 15.051], [15.226, -4.056, 15.112], [23.286, -0.98, 14.999], [7.186, -0.972, 14.904], [15.229, -0.964, 14.947], [19.821, -1.057, 14.414], [3.709, -1.064, 14.433], [11.813, -1.08, 14.474], [19.662, -4.166, 14.448], [3.546, -4.174, 14.414], [11.618, -4.182, 14.477], [18.07, -1.628, 13.893], [1.895, -1.614, 13.981], [10.043, -1.633, 13.898], [17.884, -3.638, 13.92], [1.73, -3.684, 14.003], [9.854, -3.631, 13.915], [22.532, -3.529, 13.434], [6.376, -3.537, 13.395], [14.439, -3.53, 13.413], [22.496, -1.48, 13.281], [6.341, -1.499, 13.265], [14.424, -1.492, 13.273], [20.868, -0.887, 12.992], [4.716, -0.899, 12.987], [12.797, -0.897, 13.008], [20.865, -4.276, 12.801], [4.708, -4.288, 12.792], [12.778, -4.288, 12.801], [17.111, -0.852, 12.437], [0.957, -0.853, 12.467], [9.034, -0.85, 12.458], [17.317, -4.244, 12.375], [1.171, -4.242, 12.416], [9.249, -4.241, 12.384], [23.711, -1.663, 12.0], [7.556, -1.67, 11.986], [15.629, -1.672, 11.987], [23.928, -3.417, 11.983], [7.761, -3.422, 11.956], [15.826, -3.425, 11.955], [20.159, -1.716, 11.623], [3.998, -1.72, 11.623], [12.071, -1.721, 11.643], [20.165, -3.472, 11.402], [4.003, -3.472, 11.402], [12.084, -3.472, 11.402], [18.542, -4.076, 11.124], [2.381, -4.076, 11.124], [10.462, -4.076, 11.124], [18.51, -0.959, 10.96], [2.348, -0.959, 10.96], [10.429, -0.959, 10.96], [23.15, -1.081, 10.438], [6.989, -1.081, 10.438], [15.07, -1.081, 10.438], [23.004, -4.16, 10.406], [6.842, -4.16, 10.406], [14.923, -4.16, 10.406], [21.342, -1.602, 9.969], [5.18, -1.602, 9.969], [13.261, -1.602, 9.969], [21.195, -3.651, 9.987], [5.033, -3.651, 9.987], [13.114, -3.651, 9.987], [17.758, -3.51, 9.478], [1.597, -3.51, 9.478], [9.677, -3.51, 9.478], [17.726, -1.52, 9.306], [1.565, -1.52, 9.306], [9.645, -1.52, 9.306], [24.193, -0.891, 9.026], [8.032, -0.891, 9.026], [16.112, -0.891, 9.026], [24.214, -4.273, 8.824], [8.052, -4.273, 8.824], [16.133, -4.273, 8.824], [20.401, -0.852, 8.418], [4.24, -0.852, 8.418], [12.321, -0.852, 8.418], [20.672, -4.228, 8.41], [4.511, -4.228, 8.41], [12.592, -4.228, 8.41], [18.903, -1.69, 7.976], [2.741, -1.69, 7.976], [10.822, -1.69, 7.976], [19.171, -3.438, 7.983], [3.009, -3.438, 7.983], [11.09, -3.438, 7.983], [23.491, -1.665, 7.586], [7.33, -1.665, 7.586], [15.41, -1.665, 7.586], [23.561, -3.447, 7.369], [7.399, -3.447, 7.369], [15.48, -3.447, 7.369], [21.937, -4.098, 7.212], [5.776, -4.098, 7.212], [13.856, -4.098, 7.212], [21.839, -0.898, 7.146], [5.678, -0.898, 7.146], [13.758, -0.898, 7.146], [18.218, -1.148, 6.477], [2.056, -1.148, 6.477], [10.137, -1.148, 6.477], [18.209, -4.483, 6.793], [2.047, -4.483, 6.793], [10.128, -4.483, 6.793], [17.665, -2.562, 5.5], [1.503, -2.562, 5.5], [9.584, -2.562, 5.5], [16.575, -3.87, 6.081], [0.414, -3.87, 6.081], [8.494, -3.87, 6.081], [16.433, -0.589, 6.254], [0.271, -0.589, 6.254], [8.352, -0.589, 6.254], [6.816, -1.599, 18.796], [3.54, -3.965, 18.274], [0.235, -3.678, 19.317], [14.746, -1.484, 18.891], [11.199, -3.763, 18.531], [21.961, -1.205, 18.968], [19.027, -3.636, 18.548], [7.866, -4.544, 22.51], [4.161, -2.646, 22.615], [0.661, -0.577, 22.811], [14.626, -4.012, 22.674], [11.317, -1.634, 22.571], [21.456, -3.47, 22.744], [18.112, -1.125, 22.427], [7.706, -2.226, 26.118], [4.243, -5.165, 26.118], [0.78, -2.961, 26.118], [14.632, -1.492, 26.118], [11.169, -4.43, 26.118], [21.558, -0.757, 26.118], [18.095, -3.696, 26.118], [7.706, -4.798, 29.66], [4.243, -2.594, 29.66], [0.78, -0.39, 29.66], [14.632, -4.063, 29.66], [11.169, -1.859, 29.66], [21.558, -3.328, 29.66], [18.095, -1.124, 29.66]]}, "structure_relaxed_by_DFT": {"cell_angstrom": [[0.0, -5.143, 0.0], [24.242, 0.0, 0.0], [0.0, 0.0, 35.16]], "elements": ["O", "O", "O", "Al", "Al", "Al", "O", "O", "O", "O", "O", "O", "Al", "Al", "Al", "Al", "Al", "Al", "O", "O", "O", "O", "O", "O", "Al", "Al", "Al", "O", "O", "O", "Li", "Li", "Li", "O", "O", "O", "Li", "Li", "Li", "Li", "Li", "Li", "O", "O", "O", "Li", "Li", "Li", "O", "O", "O", "Al", "Al", "Al", "O", "O", "O", "O", "O", "O", "Al", "Al", "Al", "Al", "Al", "Al", "O", "O", "O", "O", "O", "O", "Al", "Al", "Al", "O", "O", "O", "Li", "Li", "Li", "O", "O", "O", "Li", "Li", "Li", "Li", "Li", "Li", "O", "O", "O", "Li", "Li", "Li", "O", "O", "O", "Al", "Al", "Al", "O", "O", "O", "O", "O", "O", "Al", "Al", "Al", "Al", "Al", "Al", "O", "O", "O", "O", "O", "O", "Al", "Al", "Al", "O", "O", "O", "Li", "Li", "Li", "O", "O", "O", "Li", "Li", "Li", "Li", "Li", "Li", "O", "O", "O", "Li", "Li", "Li", "Ba", "Ba", "Ba", "Ba", "Ba", "Ba", "Ba", "Ba", "Ba", "Ba", "Ba", "Ba", "Ba", "Ba", "Ba", "Ba", "Ba", "Ba", "Ba", "Ba", "Ba", "Ba", "Ba", "Ba", "Ba", "Ba", "Ba", "Ba"], "positions_angstrom": [[19.364, -1.296, 17.304], [3.102, -1.399, 17.266], [11.269, -1.355, 17.278], [17.606, -0.963, 17.041], [1.352, -1.005, 17.117], [9.571, -0.957, 16.994], [17.592, -4.389, 16.671], [1.356, -4.358, 16.862], [9.568, -4.378, 16.679], [21.886, -0.797, 16.331], [5.742, -0.848, 16.417], [13.892, -0.867, 16.4], [22.112, -4.163, 16.409], [6.062, -4.218, 16.409], [14.079, -4.221, 16.444], [20.403, -1.631, 15.899], [4.258, -1.672, 15.945], [12.394, -1.671, 15.95], [20.615, -3.371, 15.92], [4.524, -3.423, 15.904], [12.573, -3.425, 15.945], [16.931, -1.764, 15.624], [0.749, -1.756, 15.641], [8.819, -1.775, 15.635], [16.873, -3.507, 15.359], [0.729, -3.511, 15.426], [8.825, -3.521, 15.362], [23.334, -4.045, 15.122], [7.206, -4.116, 15.055], [15.239, -4.069, 15.097], [23.309, -0.961, 14.968], [7.178, -0.98, 14.914], [15.261, -0.959, 14.942], [19.812, -1.058, 14.374], [3.691, -1.082, 14.406], [11.787, -1.082, 14.421], [19.658, -4.18, 14.434], [3.545, -4.194, 14.418], [11.607, -4.195, 14.451], [18.05, -1.626, 13.924], [1.894, -1.616, 13.973], [10.011, -1.634, 13.926], [17.883, -3.634, 13.918], [1.738, -3.681, 13.983], [9.834, -3.632, 13.919], [22.527, -3.525, 13.44], [6.366, -3.543, 13.417], [14.433, -3.531, 13.435], [22.494, -1.488, 13.264], [6.337, -1.51, 13.258], [14.422, -1.498, 13.265], [20.871, -0.886, 12.969], [4.715, -0.903, 12.979], [12.8, -0.895, 12.984], [20.874, -4.274, 12.789], [4.709, -4.29, 12.785], [12.786, -4.285, 12.79], [17.114, -0.857, 12.433], [0.961, -0.859, 12.45], [9.037, -0.857, 12.447], [17.316, -4.246, 12.381], [1.17, -4.247, 12.412], [9.245, -4.245, 12.388], [23.714, -1.671, 11.997], [7.555, -1.678, 11.989], [15.63, -1.678, 11.989], [23.928, -3.425, 11.966], [7.758, -3.43, 11.944], [15.828, -3.43, 11.943], [20.167, -1.711, 11.592], [4.003, -1.715, 11.6], [12.083, -1.714, 11.607], [20.165, -3.472, 11.402], [4.003, -3.472, 11.402], [12.084, -3.472, 11.402], [18.542, -4.076, 11.124], [2.381, -4.076, 11.124], [10.462, -4.076, 11.124], [18.51, -0.959, 10.96], [2.348, -0.959, 10.96], [10.429, -0.959, 10.96], [23.15, -1.081, 10.438], [6.989, -1.081, 10.438], [15.07, -1.081, 10.438], [23.004, -4.16, 10.406], [6.842, -4.16, 10.406], [14.923, -4.16, 10.406], [21.342, -1.602, 9.969], [5.18, -1.602, 9.969], [13.261, -1.602, 9.969], [21.195, -3.651, 9.987], [5.033, -3.651, 9.987], [13.114, -3.651, 9.987], [17.758, -3.51, 9.478], [1.597, -3.51, 9.478], [9.677, -3.51, 9.478], [17.726, -1.52, 9.306], [1.565, -1.52, 9.306], [9.645, -1.52, 9.306], [24.193, -0.891, 9.026], [8.032, -0.891, 9.026], [16.112, -0.891, 9.026], [24.214, -4.273, 8.824], [8.052, -4.273, 8.824], [16.133, -4.273, 8.824], [20.401, -0.852, 8.418], [4.24, -0.852, 8.418], [12.321, -0.852, 8.418], [20.672, -4.228, 8.41], [4.511, -4.228, 8.41], [12.592, -4.228, 8.41], [18.903, -1.69, 7.976], [2.741, -1.69, 7.976], [10.822, -1.69, 7.976], [19.171, -3.438, 7.983], [3.009, -3.438, 7.983], [11.09, -3.438, 7.983], [23.491, -1.665, 7.586], [7.33, -1.665, 7.586], [15.41, -1.665, 7.586], [23.561, -3.447, 7.369], [7.399, -3.447, 7.369], [15.48, -3.447, 7.369], [21.937, -4.098, 7.212], [5.776, -4.098, 7.212], [13.856, -4.098, 7.212], [21.839, -0.898, 7.146], [5.678, -0.898, 7.146], [13.758, -0.898, 7.146], [18.218, -1.148, 6.477], [2.056, -1.148, 6.477], [10.137, -1.148, 6.477], [18.209, -4.483, 6.793], [2.047, -4.483, 6.793], [10.128, -4.483, 6.793], [17.665, -2.562, 5.5], [1.503, -2.562, 5.5], [9.584, -2.562, 5.5], [16.575, -3.87, 6.081], [0.414, -3.87, 6.081], [8.494, -3.87, 6.081], [16.433, -0.589, 6.254], [0.271, -0.589, 6.254], [8.352, -0.589, 6.254], [6.768, -1.585, 18.732], [3.554, -3.976, 18.313], [0.164, -3.681, 19.209], [14.737, -1.488, 18.79], [11.256, -3.757, 18.421], [21.885, -1.231, 18.852], [19.024, -3.644, 18.495], [7.744, -4.642, 22.458], [4.218, -2.523, 22.619], [0.761, -0.513, 22.596], [14.602, -4.03, 22.559], [11.175, -1.701, 22.512], [21.519, -3.42, 22.731], [18.082, -1.114, 22.382], [7.698, -2.214, 26.081], [4.235, -5.153, 26.081], [0.772, -2.949, 26.081], [14.624, -1.48, 26.081], [11.161, -4.418, 26.081], [21.55, -0.745, 26.081], [18.087, -3.684, 26.081], [7.698, -4.786, 29.623], [4.235, -2.582, 29.623], [0.772, -0.378, 29.623], [14.624, -4.051, 29.623], [11.161, -1.847, 29.623], [21.55, -3.316, 29.623], [18.087, -1.112, 29.623]]}, "work_of_adhesion_is_capped": "The calculated work to part is larger than the metal's own work of cohesion, so the work of adhesion is the latter. The work to part is the interface's, and a margin of under about 0.1 J/m² doesn't settle which would break first.", "notes_on_the_results": {"warnings": ["The first layer's atoms have moved sideways against one another by 0.9 Å in rms, so that layer has turned or rearranged under the rest of the film, and the results are for that structure. In PET-MAD this placing takes 1.55 J/m² to part, against a median of 1.55 for all 16."]}, "run_times": ["search of a film's placings with PET-MAD (172 atoms): 299 s on 16 vCPUs (AMD EPYC).", "r²SCAN+rVV10 relaxation of a slab, 5 runs (28 to 172 atoms): 88 to 524 s each on 16 vCPUs (AMD EPYC, Intel Xeon).", "r²SCAN+rVV10 levels of a slab (172 atoms): 75 s on 16 vCPUs (AMD EPYC)."]}